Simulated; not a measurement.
{"formula": "La3Pt4Au2", "space_group": "C2/m", "property": "orbital make-up of the electronic states", "method": {"name": "r²SCAN, with Löwdin's projections of the states", "program": "our DFT code", "known_error": "In our tests on 61 crystals, our DFT code and VASP agreed within 0.05 eV on a centre and 1 point on a share nine times in ten, but another choice of orbitals often changes a share by 10 to 60% of itself, and typically moves a centre by 0.1 eV, or by 0.3 for an early metal's d and 0.7 for a metal's p."}, "notes": ["Our DFT code projects the states on free atoms' orbitals, made orthogonal by Löwdin's method, and our own script averages over energy, so counts and shares are approximate.", "A shell's centre is the mean energy of the middle 80% of its filled states, over all its element's atoms, and its marks are the means around their 10% and 90% points. Its count includes its share of the bonds, so a formally empty shell has one too.", "Energies are from the Fermi level, and states are counted down to −12 eV, or −17 for La 5d. A shell may have gaps between its marks, so its centre is a mean and needn't be a level. Weight in a distant band can pull a mark far out, and the centre too.", "Densities of states are of both spins, and are converged to about 5%, except beside narrow peaks and in dips. Those at the Fermi level are averaged over about 0.1 eV, so beside a steep edge they take in its tail.", "The rest of the states lies in shells that aren't named, such as most elements' outer s, or in no orbital, as between the atoms. Most metals' empty p shells aren't projected on, so their neighbours' counts and shares take in part of that weight.", "The d shell of La is wide enough to take in part of the neighbours' states, so its weight in the filled states and at the Fermi level can be too high.", "The f shell of La is empty in the free atom, so its count is mixed in from other states, and its weight in the filled states and at the Fermi level depends much on the projection.", "These states are calculated without spin–orbit coupling, which would split Au 5d and Pt 5d."], "values": {"filled_shells": {"La 5d": {"electrons_per_atom": 2.0, "centre_eV": -3.12, "lower_mark_eV": -5.5, "upper_mark_eV": -0.6}, "La 4f": {"electrons_per_atom": 0.2, "centre_eV": -2.4, "lower_mark_eV": -4.7, "upper_mark_eV": -0.5}, "Pt 5d": {"electrons_per_atom": 9.0, "centre_eV": -2.97, "lower_mark_eV": -4.8, "upper_mark_eV": -1.5}, "Au 5d": {"electrons_per_atom": 9.6, "centre_eV": -4.58, "lower_mark_eV": -5.5, "upper_mark_eV": -2.4}}, "states_at_the_fermi_level_per_eV_per_atom": 0.44, "mean_states_per_eV_per_atom_in_ranges_from_the_fermi_level": {"−1.5 to 0 eV": 0.48, "−0.3 to 0 eV": 0.39, "0 to 0.3 eV": 0.46, "0 to 1.5 eV": 0.65}, "shares_at_the_fermi_level_percent": {"La 5d": 41, "Pt 5d": 21, "Au 5d": 4, "La 4f": 4, "the rest": 30}, "states_at_the_fermi_level_per_eV_per_atom_of_its_element": {"La 5d": 0.54, "La 4f": 0.056, "Pt 5d": 0.21, "Au 5d": 0.088}}, "structure": {"cell": {"a": 11.794, "b": 4.245, "c": 9.26, "beta": 115.88}, "sites": [["La", "2a", 0, 0, 0], ["La", "4i", 0.3556, 0, 0.3095], ["Pt", "4i", 0.0683, 0, 0.4178], ["Pt", "4i", 0.2956, 0, 0.9494], ["Au", "4i", 0.3525, 0, 0.6943]], "relaxed_in": "r²SCAN", "starting_structure": "a calculated one from the Alexandria database"}, "ground_state": {"method": "r²SCAN", "program": "our DFT code", "energy_above_hull_meV_per_atom": 59, "magnetic_order": "none"}, "notes_on_the_results": {"notes": ["Within 1.5 eV of the Fermi level the density of states, per eV and atom and averaged over about 0.1 eV, is highest (1.03) at the upper end of that range. Within 1.5 eV of the Fermi level it is lowest (0.37) at −0.25 eV."]}, "run_times": {"this_property": ["Our DFT code, r²SCAN single point with density of states (9 atoms, 9×9×9 k-mesh, 17×17×17 k-mesh for the density of states): 3.6 min on 16 vCPUs (Intel Xeon)."]}}